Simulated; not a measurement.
{"formula": "SrTeO4", "space_group": "Pbcn", "property": "quasiparticle band gap", "method": {"name": "G₀W₀ from r²SCAN, without phonons or spin–orbit coupling, but for the values that name the coupling", "program": "dft", "known_error": "In our tests on 25 oxides such as SnO₂, CaO and LaAlO₃, G₀W₀ from r²SCAN missed 12 measured band gaps by 0.4 eV on average, either way, and lay 0.3 above 13 edges of absorption."}, "notes": ["For the gap with spin–orbit coupling, each band edge is moved as the coupling moves it in r²SCAN.", "Excitons absorb light below this gap: by some tens of meV in a covalent semiconductor, by up to several tenths of an eV in an oxide, and by 1 to 4 eV where molecular ions or separate groups, such as NO₂⁻ or VO₄³⁻, hold them.", "The DFT code gives the quasiparticle levels, and our own scripts extrapolate them in plane waves and k-points and interpolate them onto a denser mesh of k-points.", "Coordinates of k are in the reciprocal axes of the conventional cell."], "caution": "Some of these results are doubtful; see the notes after them.", "values": {"band_gap_eV": 5.36, "gap_type": "indirect, but nearly direct", "valence_top_at": "zone-boundary point k = (0, 0.5, 0)", "conduction_bottom_at": "Γ", "least_direct_gap_eV": 5.37, "least_direct_gap_at": "Γ", "numerical_error_eV": 0.07, "quasiparticle_weight_at_valence_top": 0.77, "quasiparticle_weight_at_conduction_bottom": 0.83, "gap_between_the_same_states_in_r²SCAN_eV": 3.18, "gap_between_the_same_states_with_bare_exchange_eV": 12.7, "band_gap_with_spin_orbit_eV": 5.36, "least_direct_gap_with_spin_orbit_eV": 5.38}, "structure": {"cell": {"a": 5.6, "b": 13.15, "c": 5.03}, "sites": [["Sr", "4c", 0, 0.1664, 0.25], ["Te", "4c", 0, 0.4302, 0.25], ["O", "8d", 0.1874, 0.4577, 0.5724], ["O", "8d", 0.2143, 0.3333, 0.1314]], "relaxed_in": "r²SCAN", "starting_structure": "a measured one from the Crystallography Open Database"}, "ground_state": {"method": "r²SCAN", "program": "dft", "energy_above_hull_meV_per_atom": 0, "band_gap_eV": 3.18, "band_gap_with_spin_orbit_eV": 3.19, "magnetic_order": "none"}, "notes_on_the_results": {"notes": ["At their nearest, the two edges' k-points lie 0.24 Å⁻¹ apart.", "Other k-points, in another valley or along a flat band, lie so near an edge in energy that whether the gap is direct is too close to tell. Taken at face value, the valence band is 0.04 eV lower at a point near k = (0.13, 0.5, 0.21) than at the zone-boundary point k = (0, 0.5, 0).", "On 18 k-points, with the screening and the empty bands cut off at 100 eV, G₀W₀'s gap is an unconverged 5.12 eV. Extrapolating the mesh, from 8 and 18 points, changes that by −0.01 eV. Extrapolating the basis, by runs with harder PAW files and cutoffs of up to 260 eV on a coarser mesh, and by a remainder that is fitted to higher cutoffs in small cells, changes it by +0.25 eV. An edge lies between the mesh's points, where the correction is interpolated. The numerical error is about ±0.07 eV, mostly from the basis.", "Spin–orbit coupling changes r²SCAN's gap by under 0.02 eV."]}, "run_times": {"this_property": ["G₀W₀@r²SCAN quasiparticle energies with their ground state, 4 runs (24 atoms): from 34 s (2 k-points, 941 bands, 100 eV screening cutoff) to 3.1 min (2 k-points, 1,883 bands, 165 eV screening cutoff) on 4 vCPUs (Intel Xeon), summing to 6.7 min.", "G₀W₀@r²SCAN quasiparticle energies with their ground state, 2 runs (24 atoms): 96 s (18 k-points, 941 bands, 100 eV screening cutoff) and 4.6 min (2 k-points, 3,626 bands, 260 eV screening cutoff) on 16 vCPUs (Intel Xeon).", "r²SCAN single point with band energies (24 atoms, 24 k-points, bands at 7 k-points): 10 s on 16 vCPUs (Intel Xeon).", "r²SCAN single point with band energies (24 atoms, 24 k-points, bands at 2 k-points): 3 s on one H100 GPU.", "r²SCAN+SOC single point with band energies (24 atoms, 24 k-points, with a search for the band edges over many further k-points): 73 s on 16 vCPUs (Intel Xeon).", "Together these used 2.5 vCPU-hours and 3 s of an H100."]}}